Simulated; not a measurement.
{"formula": "LaCuNb2O7Cl", "space_group": "Pbam", "property": "band gap", "method": {"name": "HSE06, without phonons or spin–orbit coupling", "program": "dft", "known_error": "In our tests on nine magnetic oxides of copper, HSE06's gap was always wider than the measured one, by 1.4 eV on average."}, "notes": ["Whether the gap is direct is judged in the zone of the magnetic cell, which is twice as large as the crystal's primitive cell and folds its bands.", "Excitations within a partly filled d shell can absorb light far below this gap.", "The remaining notes are on the crystal's structure and ground state.", "r²SCAN can choose the wrong magnetic order, or give one to a crystal that really has none."], "values": {"band_gap_eV": 2.86, "gap_type": "direct", "least_direct_gap_eV": 2.86, "sizes_of_the_largest_moments_within_atomic_spheres_μB": {"Cu": 0.71, "Cl": 0.14}}, "structure": {"cell": {"a": 7.764, "b": 7.778, "c": 11.745}, "sites": [["La", "4g", 0, 0.2399, 0], ["Cu", "4h", 0.2312, 0.4942, 0.5], ["Nb", "8i", 0.248, 0.5001, 0.1925], ["O", "4e", 0, 0, 0.1793], ["O", "4f", 0, 0.5, 0.138], ["O", "4g", 0.2107, 1, 0], ["O", "8i", 0.2219, 0.4997, 0.3426], ["O", "8i", 0.2499, 0.75, 0.1547], ["Cl", "4h", 0.0749, 0.2317, 0.5]], "relaxed_in": "r²SCAN", "starting_structure": "a calculated one from the Open Quantum Materials Database"}, "ground_state": {"method": "r²SCAN", "program": "dft", "energy_above_hull_meV_per_atom": 30, "band_gap_eV": 1.08, "magnetic_order": "antiferromagnetic"}, "run_times": {"this_property": ["HSE06 single point with band energies (96 atoms, 9 k-points, bands at 3 k-points, spin-polarised): 4.1 min on 32 vCPUs (AMD EPYC)."]}}